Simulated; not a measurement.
{"formula": "Ba2RhPdGe", "space_group": "P4/nmm", "property": "relaxed structure and formation energy", "method": {"name": "r²SCAN", "program": "dft", "known_error": "On alloys and other crystals with few anions or none in our tests, it missed measured formation enthalpies by 0.05 eV per atom and volumes by 1.5% on average. Its competing phases and elements may have used any of our builds. Put on one zero, their energies agreed within 0.13 meV per atom in nine of ten, but about one magnetic run in fifty ended in another state."}, "notes": ["A learned potential took the relaxation's first steps, and DFT finished it. No distortion of lower symmetry was looked for, except any that an order of spins or orbitals brings, so the crystal may be unstable against one.", "The hull is built from a list of measured and predicted phases of these elements, in the same method. Most of those were relaxed by a learned potential and then loosely by DFT, which in a few left the potential's cell as it was.", "In our tests the cohesive energies of 22 transition metals missed by 0.4 eV per atom on average, and a compound carries its elements' errors in proportion.", "The states at the Fermi level are averaged over about 0.1 eV.", "A label such as Ba1 counts that element's sites, in the structure's order.", "Our list of phases has no other structure of this formula, so none was compared."], "values": {"formation_energy_eV_per_atom": -0.645, "energy_above_hull_meV_per_atom": 52, "cohesive_energy_eV_per_atom": 4.14, "band_gap_eV": 0.0, "states_at_fermi_level_per_eV_per_atom": 0.37, "unenhanced_sommerfeld_coefficient_mJ_per_K2_per_mol_of_atoms": 0.87, "density_g_per_cm3": 6.3, "volume_Å3_per_atom": 29.35, "magnetic_order": "none", "dimensions_of_bonding": 3, "is_polar": false, "nearest_neighbours_Å": {"Rh–Ge": 2.49, "Ba–Pd": 3.1}, "neighbours": {"Ba1": "1 Pd at 3.21 Å and 4 Ge at 3.43 Å [1 more Ge at 3.93 Å]", "Ba2": "5 Pd (4 at 3.10 and 1 at 3.32 Å) [square pyramid]", "Rh": "4 Ge at 2.49 Å and 4 Rh at 3.08 Å", "Pd": "6 Ba (4 at 3.10, 1 at 3.21 and 1 at 3.32 Å) [octahedron, angles 84 to 96°]", "Ge": "4 Rh at 2.49 Å and 4 Ba at 3.43 Å [1 more Ba at 3.93 Å]"}, "shortest_distances_of_other_pairs_Å": {"Ba–Rh": 3.48, "Ge–Ge": 3.92}, "lowest_mixture_of_other_formulas": [{"formula": "BaRhGe", "space_group": "P4/nmm", "share_of_atoms": 0.6, "formation_energy_eV_per_atom": -0.769, "structure_is_from": "OQMD"}, {"formula": "BaPd", "space_group": "P6_3/mmc", "share_of_atoms": 0.4, "formation_energy_eV_per_atom": -0.589, "structure_is_from": "the Materials Project"}], "energy_above_that_mixture_meV_per_atom": 52}, "structure": {"origin_choice": 2, "cell": {"a": 4.356, "c": 15.471}, "sites": [["Ba", "2c", 0.25, 0.25, 0.1757], ["Ba", "2c", 0.25, 0.25, 0.5972], ["Rh", "2a", 0.75, 0.25, 0], ["Pd", "2c", 0.25, 0.25, 0.3829], ["Ge", "2c", 0.25, 0.25, 0.9215]], "relaxed_in": "r²SCAN", "before_relaxation": {"source": "a calculated one from the Alexandria database", "space_group": "P4/nmm", "origin_choice": 2, "cell": {"a": 4.4, "c": 15.52}, "sites": [["Ba", "2c", 0.25, 0.25, 0.1757], ["Ba", "2c", 0.25, 0.25, 0.5976], ["Rh", "2a", 0.75, 0.25, 0], ["Pd", "2c", 0.25, 0.25, 0.3824], ["Ge", "2c", 0.25, 0.25, 0.9202]]}}, "notes_on_the_results": {"notes": ["The formation energy is relative to bcc Ba, fcc Rh, fcc Pd (ferromagnetic in r²SCAN, unlike the real metal; the moments lower that metal by about 10 meV per Pd atom) and diamond Ge.", "No lower state came from starting with parallel or opposed spins."]}, "run_times": {"relaxation_and_ground_state": ["The learned potential PET-MAD, first guess at the structure, which DFT may not use (10 atoms): 12 s on 4 vCPUs (Intel Xeon).", "r²SCAN single point, 7 runs (10 atoms): from 11 s (128 k-points, light settings) to 26 s (128 k-points, spin-polarised, light settings) on 4 vCPUs (AMD EPYC), summing to 2.2 min.", "r²SCAN single point, 3 runs (20 atoms, 64 k-points, spin-polarised, light settings): 17 to 23 s each on 16 vCPUs (AMD EPYC), summing to 61 s.", "r²SCAN relaxation (10 atoms, 144 k-points, 5 steps): 13 s on 16 vCPUs (AMD EPYC).", "r²SCAN single point with band energies (10 atoms, 243 k-points, bands at 102 k-points): 20 s on 16 vCPUs (AMD EPYC).", "Together these used 35 vCPU-minutes."]}}